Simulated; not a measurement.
{"formula": "CsZnMoF6", "space_group": "Imma", "property": "electric field gradients and quadrupole couplings", "method": {"name": "r²SCAN+U (U = 2.7 eV on Mo)", "program": "dft", "known_error": "In our tests on 74 crystals, none a known magnet or with a U, 83 quadrupole couplings lay typically 10% from the measured ones, but small ones can be far off, and in four salts with nearly degenerate d orbitals Fe's Mössbauer splittings were mostly 1.6 to 3 times too large."}, "notes": ["The gradients are for atoms at rest. Vzz is the tensor's principal value of largest size. A coupling is the size of eQVzz/h, for the isotope's tabulated quadrupole moment Q (Stone, IAEA, INDC(NDS)-0833, 2021). A site's number counts its element's sites in the structure's order.", "The gradients are those of the magnetic state, whose order, uneven filling of the orbitals or slight distortion can give a site a gradient or an asymmetry that the structure's symmetry forbids. Where it makes a site's atoms differ, the largest is given. An NQR line leaves out the hyperfine field of that order, which would split it.", "The remaining notes are on the crystal's structure and ground state.", "The gap in r²SCAN+U may be too narrow, but a U on Mo or W can also open a gap in a crystal that is really a metal.", "r²SCAN+U can choose the wrong magnetic order, or give one to a crystal that really has none."], "caution": "Some of these results are doubtful; see the notes after them.", "values": {"sites": {"Cs": {"Vzz_1e21_V_per_m2": 0.118, "asymmetry": 0.86, "isotope": "133Cs", "quadrupole_coupling_size_MHz": 0.0098, "highest_NQR_line_MHz": 0.0019}, "Zn": {"Vzz_1e21_V_per_m2": -4.01, "asymmetry": 0.1, "Vzz_axis": "towards a neighbouring F", "isotope": "67Zn", "quadrupole_coupling_size_MHz": 11.8, "highest_NQR_line_MHz": 3.54}, "Mo": {"Vzz_1e21_V_per_m2": 5.79, "asymmetry": 0.63, "isotope": "95Mo", "quadrupole_coupling_size_MHz": 3.08, "highest_NQR_line_MHz": 0.866}, "F1": {"Vzz_1e21_V_per_m2": 9.19, "asymmetry": 0.33}, "F2": {"Vzz_1e21_V_per_m2": 8.99, "asymmetry": 0.55}, "F3": {"Vzz_1e21_V_per_m2": 8.34, "asymmetry": 0.41}}}, "structure": {"cell": {"a": 7.459, "b": 7.606, "c": 10.726}, "sites": [["Cs", "4e", 0, 0.25, 0.5964], ["Zn", "4c", 0.25, 0.25, 0.25], ["Mo", "4a", 0, 0, 0], ["F", "4e", 0, 0.25, 0.3057], ["F", "4e", 0, 0.25, 0.9198], ["F", "16j", 0.206, 0.0574, 0.1199]], "relaxed_in": "r²SCAN+U (U = 2.7 eV on Mo)", "starting_structure": "a calculated one from the Alexandria database"}, "ground_state": {"method": "r²SCAN+U", "program": "dft", "energy_above_hull_meV_per_atom": 0, "magnetic_order": "ferromagnetic", "kind_of_order_is_decided_in_this_method": false}, "notes_on_the_results": {"notes": ["Among the atoms of Zn, Vzz lies along 2 different directions.", "Where the asymmetry is near 1, Vzz's sign and axis say little.", "The remaining notes are on the crystal's structure and ground state.", "The magnetic order is undecided, since the lowest states are too close to rank with confidence.", "The gap depends on the order: in r²SCAN+U and on the same k-points, another state, with opposed spins and no net moment, has a gap that is 0.11 eV wider."]}, "run_times": {"this_property": ["r²SCAN+U single point with electric field gradients (18 atoms, 128 k-points, spin-polarised): 15 s on 16 vCPUs (AMD EPYC)."]}}